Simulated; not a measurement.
{"formula": "ErCuS2", "space_group": "Pnma", "property": "band gap under pressure", "method": {"name": "r²SCAN, from cells of slightly less and more volume with the shape and atoms relaxed, at 0 K", "program": "our DFT code", "known_error": "In our tests of r²SCAN on nine mostly stiff crystals without moments, the gap's dE/d ln V was on average 1.0 eV from the measured one and its dE/dP 7 meV per GPa, though a soft crystal's error per GPa can be many times that; none of those tests used our PAW files with 4f in the core."}, "notes": ["With 4f held in the core, the band edges are those of the other electrons, and the real crystal may have a 4f level between them.", "The remaining notes are on the crystal's structure and ground state.", "Er is calculated as trivalent, with its 4f electrons held in the core, so their moment and levels are left out. Its PAW file is pslibrary's, regenerated with an added f projector that was set by agreement with VASP.", "r²SCAN puts Cu's and Ag's filled d levels too high, so such a compound's gap is typically 0.6 to 1.1 eV too narrow, and can close."], "caution": "Some of these results are doubtful; see the notes after them.", "values": {"gap_slope_with_pressure_meV_per_GPa": -17.1, "gap_slope_with_log_volume_eV": 1.37, "least_direct_gap_slope_with_log_volume_eV": 0.56, "hydrostatic_bulk_modulus_GPa": 80.3}, "structure": {"cell": {"a": 13.278, "b": 3.911, "c": 6.214}, "sites": [["Er", "4c", 0.1341, 0.25, 0.0003], ["Cu", "4c", 0.4556, 0.25, 0.1215], ["S", "4c", 0.2956, 0.25, 0.2595], ["S", "4c", 0.4603, 0.25, 0.744]], "relaxed_in": "r²SCAN", "starting_structure": "a measured one from the Crystallography Open Database"}, "ground_state": {"method": "r²SCAN", "program": "our DFT code", "energy_above_hull_meV_per_atom": 0, "band_gap_eV": 1.91, "magnetic_order_without_4f_moments": "none"}, "notes_on_the_results": {"notes": ["With 2% less and more volume (steps of 0.02 in ln V), and the shape and atoms relaxed, the pressure changes by +1.67 and −1.54 GPa, which is a bulk modulus of 80.3 GPa. Each 1% of volume changes a by 0.39%, b by 0.34% and c by 0.26%.", "The r²SCAN gap changes by −29 meV when squeezed and by +26 meV when stretched, so dE/d ln V is 1.37 eV and dE/dP is −17.1 meV per GPa.", "The least direct gap changes by −12 meV when squeezed and by +11 meV when stretched, so its dE/d ln V is 0.56 eV and its dE/dP is −7.0 meV per GPa.", "A slope of under 1 eV in the volume is within the method's error, so even its sign is unsure."]}, "run_times": {"this_property": ["Our DFT code, r²SCAN relaxation in a fixed cell, 6 runs (16 atoms, 112 k-points): from 15 s (2 steps) to 23 s (5 steps) on 16 vCPUs (AMD EPYC), summing to 1.9 min.", "Our DFT code, r²SCAN single point with band energies, 3 runs (16 atoms, 30 k-points, bands at 23 k-points): 18 to 22 s each on 4 vCPUs (AMD EPYC), summing to 62 s.", "Together these used 35 vCPU-minutes."]}}